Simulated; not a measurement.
{"formula": "MgFeV(P2O7)2", "space_group": "P1", "property": "magnetic ground state among collinear orders", "method": {"name": "r²SCAN+U (U = 2.5 eV on Fe and 1 eV on V)", "program": "dft", "known_error": "On oxides and halides with a U in our tests, it told rightly whether a magnet has a net moment or is an antiferromagnet in 158 of 184, missed measured ordered moments by 0.3 μB on average, and gave an order to 10 of 11 that really have none. Its competing phases and elements may have used any of our builds. Put on one zero, their energies agreed within 0.13 meV per atom in nine of ten, but about one magnetic run in fifty ended in another state."}, "notes": ["The moments are spins alone, and a site's is that within a sphere whose radius is about 0.4 of its atom's shortest bond.", "A label such as O3 counts that element's sites, in the structure's order.", "In our tests on oxides, the gap in r²SCAN with a U missed measured ones by 0.5 eV on average, and was about as often too wide as too narrow."], "caution": "Some of these results are doubtful; see the notes after them.", "structure": {"cell": {"a": 4.916, "b": 6.769, "c": 8.079, "alpha": 93.91, "beta": 92.62, "gamma": 105.58}, "sites": [["Mg", "1a", -0.0154, 0.0006, 0.0021], ["Fe", "1a", 0.7456, 0.4897, 0.167], ["V", "1a", 0.8001, 0.0647, 0.6184], ["P", "1a", 0.1629, 0.2612, 0.3144], ["P", "1a", 0.2011, 0.8564, 0.4038], ["P", "1a", 0.411, 0.3142, 0.8084], ["P", "1a", 0.4507, 0.7447, 0.9122], ["O", "1a", 0.0217, 0.2739, 0.4727], ["O", "1a", 0.0386, 0.8854, 0.5531], ["O", "1a", 0.0689, 0.6561, 0.2994], ["O", "1a", 0.1046, 0.1817, 0.807], ["O", "1a", 0.1708, 0.0246, 0.2708], ["O", "1a", 0.1747, 0.7821, 0.9522], ["O", "1a", 0.3929, 0.5426, 0.7886], ["O", "1a", 0.4648, 0.3964, 0.3187], ["O", "1a", 0.5146, 0.8975, 0.4448], ["O", "1a", 0.5466, 0.3085, 0.9801], ["O", "1a", 0.5737, 0.259, 0.6681], ["O", "1a", 0.6369, 0.7233, 0.0668], ["O", "1a", 0.645, 0.9147, 0.825], ["O", "1a", 0.9812, 0.2751, 0.1564]], "relaxed_in": "r²SCAN+U (U = 2.5 eV on Fe and 1 eV on V)", "starting_structure": "a calculated one from the Alexandria database"}, "values": {"magnetic_order": "ferrimagnetic", "kind_of_order_is_decided_in_this_method": false, "net_moment_μB_per_formula_unit": 3.0, "magnetisation_T": 0.14, "site_moments_μB": {"Fe": 3.95, "V": -1.54, "O3": 0.09, "O8": 0.11, "O10": 0.08, "O12": 0.08, "O14": 0.06}, "list_of_orders": [{"order": "the ground state's order (spins opposed in all of the Fe–V pairs at 4.84 Å, none of the Fe–Fe pairs at 4.92 Å and all of the Fe–V pairs at 5.09 Å)", "energy_meV_per_magnetic_atom": -2.7}, {"order": "spins opposed in none of the Fe–V pairs at 4.84 Å, all of the Fe–Fe pairs at 4.92 Å and none of the Fe–V pairs at 5.09 Å", "energy_meV_per_magnetic_atom": -2.6}, {"order": "spins opposed in none of the Fe–V pairs at 4.84 Å, all of the Fe–Fe pairs at 4.92 Å and all of the Fe–V pairs at 5.09 Å", "energy_meV_per_magnetic_atom": -2.4}, {"order": "parallel spins", "energy_meV_per_magnetic_atom": 0}]}, "ground_state": {"method": "r²SCAN+U", "program": "dft", "energy_above_hull_meV_per_atom": 30}, "notes_on_the_results": {"notes": ["By their coarse meshes of k-points, the list's energies can be several meV off.", "The magnetic order is undecided, since the lowest states are too close to rank with confidence. One of them has opposed spins and no net moment, and the values are for another. Spins are opposed in all of the Fe–V pairs at 4.84 Å and in none of the Fe–Fe pairs at 4.92 Å.", "This is the lowest state found from 17 collinear starts. The list's distances and energies, per Fe or V atom, are from rougher runs with fewer k-points, on the structure relaxed from parallel spins. With the full k-points, and relaxed only where that promised a gain, this state lies 2.7 meV per Fe or V atom below parallel spins. Relaxing this order promised next to no gain, so its structure is the one to which the parallel start relaxed. The list leaves out further states, from −2.4 up.", "The electrons with a U may settle in several states, and this is the lowest that a search found in this cell."]}}